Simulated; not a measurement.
{"subject": "Diffusion of one Ag adatom on Ir(100)", "series": ["Adatoms on Ir(100), in which the adatom changes", "Ag adatoms on metals' fcc (100) faces, in which the substrate's metal changes"], "substrate": "The cell has Ir₈₀ and one adatom, in 10.84 × 10.84 Å at 90°, and is 23.2 Å high. It was cut from the fcc crystal (a = 3.834 Å in r²SCAN+rVV10), with close-packed rows along x, and its lowest 32 atoms are held. The clean slab was relaxed in each semilocal method, also from one random shake, which found nothing lower by over 0.02 eV. No other reconstruction was tried, whatever the real face does.", "method": {"r²SCAN+rVV10": "Plane-wave PAW in the DFT code, with a cutoff of 570 eV (the middle of a smooth one), 3 × 3 k-points centred on Γ, Gaussian smearing of 0.15 eV extrapolated to zero, and a dipole correction. Sites and saddles were run without spin, unless a test of each found a lower magnetic state. Each site and saddle is converged to 0.03 eV/Å on DFT's own forces, and each saddle's DFT curvature along its path is negative or nearly zero, unless a doubt says otherwise. Forces had an SCF tolerance of 1e-6 eV an atom, which is looser than the default. Each energy had the default, and the program's search for lower electronic states.", "PBEsol": "Converged in the same way at its own lattice constant (-0.1%), with a cutoff of 420 eV. Its points began at r²SCAN+rVV10's, and it had no search of its own for other sites or paths.", "RPBE": "Converged in the same way at its own lattice constant (+1.4%), with a cutoff of 420 eV. Its points began at r²SCAN+rVV10's, and it had no search of its own for other sites or paths.", "search": "The learned potential PET-MAD-S v1.6.0, corrected to this case's 7 r²SCAN+rVV10 points, proposed the structures. From 5 unlike places it found 1 site and traced 1 path between sites, and 2 exchanges with one surface atom, of which DFT followed the lowest if it came within about 0.6 eV of the hops. Every energy here is DFT's, but which sites a saddle joins, and the stability of each point in other directions, rest on that corrected potential. An exchange that DFT didn't follow can still end far below the adatom's lowest site.", "left_out": "The energies have no zero-point or thermal part, and no spin–orbit coupling. The cell is neutral, and the surface has no defects but those named."}, "known_errors": ["Against 87 measured barriers on flat faces, mostly of metals, r²SCAN+rVV10's median error is 26% (0.08 eV), more often too high than too low, which misses our mark of 20%. Between cases that share an adatom or a substrate and differ by over 0.1 eV, it has the right order in 169 of 186 pairs, with a mean error of 47% of the mean difference. The measurements have errors too, and those of different laboratories sometimes differ severalfold. On the 67 that all three have, the median errors are 25% in r²SCAN+rVV10, 26% in PBEsol and 19% in RPBE.", "Against 26 measured adsorption energies of metal atoms, nearly all on metals, r²SCAN+rVV10's median error is 26% (0.53 eV; always guessing the measured median gives 15%), and it binds too strongly in 21. That misses our mark of 10%.", "A harder search from other starts, begun on another potential, was made for 24 random cases of this sort. It changed none of 31 barriers by over 0.03 eV, and 2 more had a value in only one of the searches. Rearranged structures are only met by chance, and it met one over 0.1 eV below the usual search's lowest in 1 of those cases. In one its lowest site was 1.6 eV (20%) higher.", "In 15 random cases on flat metals, two more layers with a finer k-mesh and more vacuum changed barriers by a mean of 0.01 eV (2% of their mean size) and at most 0.03 eV, and adsorption energies by a mean of 0.04 eV (1% or less of their mean size) and at most 0.14 eV. In 1 case the larger cell gave no barrier. In one more the two cells' lowest sites were unlike structures, 2.8 eV apart.", "In 11 random cases on flat metals, a wider cell changed barriers by a mean of 0.01 eV (3% of their mean size) and at most 0.07 eV, and adsorption energies by a mean of 0.04 eV (1% of their mean size) and at most 0.11 eV. In one more the two cells' lowest sites were unlike structures, 1.1 eV apart."], "meanings": "An adsorption energy is from the clean slab and the free atom, and is negative where the atom binds. A barrier for hopping is the highest saddle on the lowest route that was found from the adatom's lowest site to a copy of it, less that site's energy. A structure counts as rearranged, and not as a site, if an atom of the slab has left its place, or if the adatom lies over 2 Å below where it would touch the slab from above (by covalent radii).", "energies_eV": {"barrier for hopping, in the easiest direction": {"r²SCAN+rVV10": 0.499, "PBEsol": 0.536, "RPBE": 0.377}, "adsorption energy": {"r²SCAN+rVV10": -3.563, "PBEsol": -3.446, "RPBE": -2.516}}, "agreement_between_methods": ["The barrier for hopping spans 0.159 eV among these 3 methods, or 34% of their mean size.", "The adsorption energy spans 1.047 eV among these 3 methods, or 33% of their mean size.", "They agree on the sign of each energy that more than one of them gives."], "rates_per_second": {"about": "At 25, 100, 250 and 400 °C, for crossing one copy of that saddle from the site that its barrier counts from, by transition-state theory with no tunnelling or recrossing. Every method takes r²SCAN+rVV10's prefactors, which treat the adatom alone, on a held slab, as a quantum harmonic oscillator. The prefactors haven't been checked against measurements, and an error of 0.1 eV in a barrier changes a rate 49-fold at 25 °C and 5.6-fold at 400 °C.", "hopping, in the easiest direction": {"prefactor": "2.3e12, 2.3e12, 2.3e12, 2.3e12 (from vibrations of 2.4, 2.4 and 4.1 THz at the site, and 2.4 and 4.3 THz across the saddle)", "r²SCAN+rVV10": "8.6e3, 4.2e5, 3.6e7, 4.3e8", "PBEsol": "2.0e3, 1.3e5, 1.6e7, 2.3e8", "RPBE": "9.9e5, 1.9e7, 5.4e8, 3.5e9", "fastest_over_slowest": "4.9e2, 1.4e2, 34, 16"}}, "routes_in_r²SCAN+rVV10": {"barrier for hopping, in the easiest direction": "Routes of this height span the whole plane. On the corrected potential one of them has 1 move, of 2.7 Å, and advances by (0.0, -2.7) Å."}, "sites_and_saddles_in_r²SCAN+rVV10": {"lowest site": {"place": "a fourfold hollow", "nearest_neighbours_A": "4 Ir at 2.76", "height_over_the_clean_slab's_outermost_atom_A": 1.96, "most_displaced_atom_of_the_slab": "Ir, by 0.03 Å", "adatom's_Bader_charge_e": 0.21, "adatom's_Hirshfeld_moment_muB": 0.0, "change_in_the_work_function_eV": -0.48, "atoms_around_the_adatom_A": "Ag 0.00 0.00 0.00; Ir -1.38 -1.38 -1.95; Ir -1.38 1.38 -1.95; Ir 1.38 -1.38 -1.95; Ir 1.38 1.38 -1.95; Ir 0.00 0.00 -3.75"}, "saddle of the hop": {"energy_over_the_lowest_site_eV": 0.499, "place": "a bridge", "nearest_neighbours_A": "2 Ir at 2.64", "height_over_the_clean_slab's_outermost_atom_A": 2.24, "most_displaced_atom_of_the_slab": "Ir, by 0.04 Å", "adatom's_Bader_charge_e": 0.24, "adatom's_Hirshfeld_moment_muB": 0.0, "change_in_the_work_function_eV": -0.63, "adatom's_rough_share_of_the_motion_along_the_path": 0.99, "atoms_around_the_adatom_A": "Ag 0.00 0.00 0.00; Ir -1.39 0.00 -2.24; Ir 1.39 0.00 -2.24; Ir -1.36 -2.71 -2.23; Ir 1.36 -2.71 -2.23; Ir -1.36 2.72 -2.23; Ir 1.36 2.72 -2.23"}}, "clean_surface": {"work_function_eV": {"r²SCAN+rVV10": 5.73, "PBEsol": 5.68, "RPBE": 5.4}, "top_layer's_d_band_centre_from_the_Fermi_level_eV": {"r²SCAN+rVV10": {"Ir": -2.19}}}, "free_atom": {"moment_muB": {"r²SCAN+rVV10": 1.0, "PBEsol": 1.0, "RPBE": 1.0}}, "run_times": ["r²SCAN+rVV10 relaxation of a bulk metal in the DFT code (1 atoms): 12 s on 8 vCPUs (AMD EPYC).", "r²SCAN+rVV10 relaxation of a clean slab (80 atoms): 676 s on 16 vCPUs (AMD EPYC).", "search for sites and paths on the learned potential PET-MAD-S v1.6.0 (81 atoms): 168 s on 8 vCPUs (AMD EPYC).", "r²SCAN+rVV10 single points that steer the search in the DFT code (81 atoms): 22 s on one H100.", "search for sites and paths on the learned potential PET-MAD-S v1.6.0, corrected to the DFT points so far, 2 runs (81 atoms): 153 to 197 s each on 8 vCPUs (Intel Xeon).", "r²SCAN+rVV10 points that settle a minimum, and its search for lower states, in the DFT code (81 atoms): 51 s on one H100.", "r²SCAN+rVV10 points that settle a saddle, and its search for lower states, in the DFT code (81 atoms): 56 s on one H100.", "r²SCAN+rVV10 single point of a clean slab, with the search for lower states, in the DFT code (80 atoms): 773 s on 16 vCPUs (AMD EPYC).", "r²SCAN+rVV10 states of a free atom in the DFT code (1 atoms): 38 s on 8 vCPUs (AMD EPYC).", "r²SCAN+rVV10 single points for the adatom's vibrations in the DFT code, 2 runs (81 atoms): 27 to 44 s each on one H100.", "PBEsol relaxation of a bulk metal in the DFT code (1 atoms): 8 s on 8 vCPUs (AMD EPYC).", "PBEsol relaxation of a clean slab, 2 runs (80 atoms): 42 to 250 s each on 16 vCPUs (AMD EPYC).", "PBEsol single point of a clean slab, with the search for lower states, in the DFT code (80 atoms): 277 s on 16 vCPUs (AMD EPYC).", "PBEsol states of a free atom in the DFT code (1 atoms): 9 s on 8 vCPUs (AMD EPYC).", "PBEsol points that settle a minimum, and its search for lower states, in the DFT code (81 atoms): 43 s on one H100.", "PBEsol points that settle a saddle, and its search for lower states, in the DFT code (81 atoms): 32 s on one H100.", "RPBE relaxation of a bulk metal in the DFT code (1 atoms): 9 s on 8 vCPUs (AMD EPYC).", "RPBE relaxation of a clean slab, 2 runs (80 atoms): 30 to 284 s each on 16 vCPUs (AMD EPYC).", "RPBE single point of a clean slab, with the search for lower states, in the DFT code (80 atoms): 300 s on 16 vCPUs (AMD EPYC).", "RPBE states of a free atom in the DFT code (1 atoms): 10 s on 8 vCPUs (AMD EPYC).", "RPBE points that settle a minimum, and its search for lower states, in the DFT code (81 atoms): 29 s on one H100.", "RPBE points that settle a saddle, and its search for lower states, in the DFT code (81 atoms): 33 s on one H100."]}